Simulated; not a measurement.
{"step": "CH3C(CH2)O* → CH2C(CH2)O* + H*", "face": "Ru(10-15)", "about": "Part of a network of reactions for the thermal atomic layer deposition of Ru on itself. The slab was cut from the crystal at rev-vdW-DF2's lattice (a = 2.711, c = 4.276 Å), and is 7.2 Å thick, with its lowest 50% of atoms held. It has narrow (0001) terraces, between steps of both close-packed sorts. In rev-vdW-DF2's tests of this slab with Cl, CO and an adatom, a finer k-mesh than the energies' moved an energy of adsorption by up to 0.01 eV (0.6%), a wider cell (where the site was the same) by 0.01 eV (0.6%), and more held layers by 0.13 eV (7.0%), where the percentages are of those energies' mean size.", "method": "Plane-wave PAW DFT in our DFT code. rev-vdW-DF2 made the structures and vibrations, from starts that learned potentials proposed, and r²SCAN+rVV10, optB88-vdW and RPBE are single points on those structures. optB88-vdW is close kin to rev-vdW-DF2, so their agreement shows little, and RPBE has no dispersion, so it binds large fragments too weakly. A star marks what is adsorbed. Each fragment is alone in its cell on a clean face, where a film that grows is crowded and rough. Energies are electronic, with no zero-point energy unless they say so. The slab is Ru80, with its lowest 40 atoms held, in a cell of 1.35 nm² by 25 Å, with a dipole correction. Its k-mesh is 2×2 shifted for structures and 3×3 for energies, which are extrapolated from a Gaussian smearing of 0.2 eV. Each energy had a search for lower electronic states. rev-vdW-DF2's also tested for a magnet, and the other methods have spin only where it found one. Wavenumbers are with the slab held still, so by the reduced mass the stretch of a bond to one of its atoms is too low, by up to about half where that atom is much the lighter. Reactants and products are each at their lowest found, and apart, from runs that aren't among those timed here. Atoms count as bonded within 1.22 times the sum of their covalent radii plus 0.1 Å, and hollows of different stacking aren't told apart.", "search": "The learned potential PET-MAD began 18 scans and 40 guesses with the bonds half made, and refined the lowest, which it also tried at 24 other places. Another learned potential climbed from 32 copies of the lowest tops. DFT tried 3 of the lowest paths, and a lower one may exist. Moves between sites and conformers are taken to be faster than the step. One calculator jumped between all these structures, which is the likely cause of any warning on its trajectory's energy.", "known_errors": ["Against 15 barriers of small molecules on Ru, Rh, Ir and NiAl, derived from measurements (three are those of functionals that match molecular beams, one of them RPBE), the mean absolute error was 0.41 eV (46% of the mean size) in rev-vdW-DF2, 0.50 (55%) in r²SCAN+rVV10, 0.35 (39%) in optB88-vdW and 0.16 (18%) in RPBE. On average rev-vdW-DF2 put the 7 from the gas 0.56 eV (77%) too low, the 5 splittings on the surface 0.29 eV (31%) too low and the 3 recombinations 0.28 eV (22%) too high. In rev-vdW-DF2, 29 differences between them of over 0.2 eV (0.87 on average) were 58% off, and 86% had the right sign. So rev-vdW-DF2 missed our pass mark (0.2 eV and 25%, with differences under 50% off and 85% right in sign). RPBE met it. Trends between faces are barely tested. No measured case had a halogen, a precursor or a large ligand, or was on Mo or a silicide.", "A random 162 steps were searched again on PET-MAD alone, about three times as hard and from another seed. In rev-vdW-DF2 its top was over 0.1 eV lower (about 14% of a typical barrier) in 24, and that much higher in 11. Only 10 of the lower ones were converged saddles that lead to the products, and those were at most 0.5 eV lower.", "As a test of the program alone, VASP made r²SCAN+rVV10 single points on the same structures for 1099 steps of smaller fragments without spin. Its barriers differed from our DFT code's by a mean 0.004 eV (0.6% of their mean size), and by at most 0.03."], "outcome": "The top is a saddle that was converged on DFT's forces, with a negative curvature along its mode. DFT relaxations from its two sides gave the structures before and after it. Those could stop at 0.05 eV/Å, so either may be a shelf and no true minimum.", "top_above_the_reactants_eV": {"rev-vdW-DF2": 0.43, "r²SCAN+rVV10": 0.39, "optB88-vdW": 0.54, "RPBE": 0.61, "range": "0.22 eV, 45% of their mean size (0.15 eV without RPBE)"}, "reaction_energy_eV": {"rev-vdW-DF2": -0.34, "r²SCAN+rVV10": -0.44, "optB88-vdW": -0.26, "RPBE": -0.08, "range": "0.36 eV, 129% of their mean size (0.18 eV without RPBE)", "signs": "agree"}, "rates": {"about": "By transition-state theory, at kT/h over the highest in free energy of the top and the two sides, with no tunnelling, diffusion or count of equivalent paths. Where two fragments meet, a constant is per site, and is to be multiplied by both coverages. The adsorbate's atoms vibrate harmonically on a rigid slab, with imaginary modes and those under 50 cm⁻¹ raised to that, which understates the entropy of what is loosely bound.", "°C": [200, 300, 400], "forward": {"rev-vdW-DF2_zero_point_change_to_the_top_eV": -0.14, "rev-vdW-DF2_prefactor_over_the_top_at_300_°C_per_s": "9.8e+11", "log10_rate_constant_per_s": {"rev-vdW-DF2": [8.9, 9.4, 9.9], "r²SCAN+rVV10": [9.3, 9.8, 10.1], "optB88-vdW": [7.7, 8.5, 9.0], "RPBE": [6.9, 7.8, 8.5], "range": [2.4, 2.0, 1.6], "range_without_RPBE": [1.6, 1.3, 1.1]}}, "backward": {"rev-vdW-DF2_zero_point_change_to_the_top_eV": -0.02, "rev-vdW-DF2_prefactor_over_the_top_at_300_°C_per_s": "1.0e+13", "log10_rate_constant_per_s": {"rev-vdW-DF2": [5.0, 6.5, 7.5], "r²SCAN+rVV10": [4.4, 5.9, 7.0], "optB88-vdW": [4.7, 6.2, 7.2], "RPBE": [5.8, 7.1, 8.0], "range": [1.4, 1.2, 1.0], "range_without_RPBE": [0.6, 0.6, 0.5]}}}, "in_rev-vdW-DF2": {"apart": {"CH3C(CH2)O*": "C to 1 Ru (×2); O to 1 Ru", "CH2C(CH2)O*": "C to 1 Ru (×2); O to 1 Ru", "H*": "H to 2 Ru"}, "along_the_path": {"before": {"eV_against_the_top_on_the_structures_mesh": -0.41, "parting_C5–H8_Å": 1.1, "bonded": "C to 1 Ru (×2); O to 1 Ru"}, "top": {"eV_against_the_top_on_the_structures_mesh": 0.0, "parting_C5–H8_Å": 1.48, "bonded": "C to 1 Ru (×3); H to 1 Ru; O to 1 Ru"}, "after": {"eV_against_the_top_on_the_structures_mesh": -0.36, "parting_C5–H8_Å": 2.44, "bonded": "C to 2 Ru; C to 1 Ru (×2); H to 2 Ru; O to 1 Ru"}}, "at_the_top": {"bonds_to_the_slab_Å": {"C1–Ru(s)": [2.23], "C4–Ru(s)": [2.21], "C5–Ru(s)": [2.32], "H8–Ru(s)": [1.8], "O9–Ru(s)": [1.99]}, "own_bonds_Å": {"C1–H2": 1.09, "C1–H3": 1.09, "C1–C4": 1.43, "C4–C5": 1.46, "C5–H6": 1.09, "C5–H7": 1.09, "C4–O9": 1.34}, "bader_charge_e": -0.54, "bader_charges_e": {"C1": -0.15, "H2": 0.05, "H3": 0.05, "C4": 0.56, "C5": -0.11, "H6": 0.08, "H7": 0.06, "H8": -0.05, "O9": -1.03}, "work_function_eV": {"clean": 4.87, "with_it": 4.66}, "d_band_centre_of_the_bonded_atoms_when_clean_eV": -1.32, "largest_move_of_a_slab_atom_Å": 0.14, "wavenumbers_cm-1": "711i 96 124 145 314 349 401 421 457 482 667 703 859 882 886 957 1016 1057 1278 1303 1402 1410 1425 3007 3023 3094 3109", "structure_Å": "C1 0.00 0.00 1.94; H2 0.86 0.67 1.98; H3 0.13 -0.97 2.42; C4 -1.30 0.60 1.94; C5 -2.43 -0.30 1.81; H6 -3.42 0.18 1.86; H7 -2.37 -1.27 2.32; H8 -2.73 -0.69 0.41; O9 -1.49 1.92 1.86; Ru(s) -1.00 -0.41 -0.01; Ru(s) -1.29 2.31 -0.09"}}, "run_times": ["a search for a fragment's poses with the learned potential PET-MAD (89 atoms): 736 s on 16 vCPUs (Intel Xeon).", "a search for a step's saddles with the learned potential PET-MAD (89 atoms): 1,177 s on 16 vCPUs (AMD EPYC).", "rev-vdW-DF2 search for a saddle and its ends in our DFT code, with the learned potential PET-MAD choosing the steps (89 atoms): 991 s on 16 vCPUs (AMD EPYC).", "rev-vdW-DF2 relaxation of a slab in our DFT code (80 atoms): 45 s on 16 vCPUs (AMD EPYC).", "rev-vdW-DF2 single point on a slab in our DFT code, with a search for lower electronic states, 3 runs (80 to 89 atoms): 31 to 463 s each on 16 vCPUs (AMD EPYC).", "r²SCAN+rVV10 single point on a slab in our DFT code, with a search for lower electronic states, 2 runs (80 to 89 atoms): 170 to 331 s each on 16 vCPUs (AMD EPYC).", "optB88-vdW single point on a slab in our DFT code, with a search for lower electronic states, 2 runs (80 to 89 atoms): 45 to 72 s each on 16 vCPUs (AMD EPYC).", "RPBE single point on a slab in our DFT code, with a search for lower electronic states, 2 runs (80 to 89 atoms): 39 to 68 s each on 16 vCPUs (AMD EPYC).", "searches for saddles and their ends with a learned potential, and not DFT (89 atoms): 20 s on one shared H100.", "rev-vdW-DF2 force constants of an adsorbate by finite differences in our DFT code, 2 runs (89 atoms): 1,276 to 1,376 s each on 16 vCPUs (Intel Xeon)."]}